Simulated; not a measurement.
{"formula": "AgCuZrS3", "space_group": "Cmcm", "property": "relaxed structure and formation energy", "method": {"name": "r²SCAN", "program": "dft", "known_error": "On compounds other than oxides and halides in our tests, it missed measured formation enthalpies by 0.06 eV per atom and volumes by 1.6% on average. Its competing phases and elements may have used any of our builds. Put on one zero, their energies agreed within 0.13 meV per atom in nine of ten, but about one magnetic run in fifty ended in another state."}, "notes": ["A learned potential took the relaxation's first steps, and DFT finished it. No distortion of lower symmetry was looked for, except any that an order of spins or orbitals brings, so the crystal may be unstable against one.", "The hull is built from a list of measured and predicted phases of these elements, in the same method. Most of those were relaxed by a learned potential and then loosely by DFT, which in a few left the potential's cell as it was.", "In our tests the cohesive energies of 22 transition metals missed by 0.4 eV per atom on average, and a compound carries its elements' errors in proportion.", "A label such as S1 counts that element's sites, in the structure's order.", "Our list of phases has no other structure of this formula, so none was compared.", "r²SCAN puts Cu's and Ag's filled d levels too high, so such a compound's gap is typically 0.6 to 1.1 eV too narrow, and can close."], "caution": "Some of these results are doubtful; see the notes after them.", "structure": {"cell": {"a": 3.667, "b": 12.4, "c": 9.84}, "sites": [["Ag", "4c", 0, 0.2382, 0.25], ["Cu", "4c", 0, 0.5346, 0.25], ["Zr", "4a", 0, 0, 0], ["S", "4c", 0, 0.9161, 0.25], ["S", "8f", 0, 0.3631, 0.5591]], "relaxed_in": "r²SCAN", "before_relaxation": {"source": "a calculated one from the Open Quantum Materials Database", "space_group": "Cmcm", "cell": {"a": 3.658, "b": 12.483, "c": 9.845}, "sites": [["Ag", "4c", 0, 0.2371, 0.25], ["Cu", "4c", 0, 0.5361, 0.25], ["Zr", "4a", 0, 0, 0], ["S", "4c", 0, 0.9156, 0.25], ["S", "8f", 0, 0.3622, 0.5576]]}}, "values": {"formation_energy_eV_per_atom": -0.969, "energy_above_hull_meV_per_atom": 31, "cohesive_energy_eV_per_atom": 4.52, "band_gap_eV": 0.78, "gap_is_direct": false, "least_direct_gap_eV": 0.79, "density_g_per_cm3": 5.33, "volume_Å3_per_atom": 18.64, "magnetic_order": "none", "dimensions_of_bonding": 3, "is_polar": false, "nearest_neighbours_Å": {"Cu–S": 2.27, "Zr–S": 2.57, "Ag–S": 2.87}, "neighbours": {"Ag": "8 S (2 at 2.87, 4 at 2.91 and 2 at 3.41 Å) and 2 Cu at 3.12 Å [1 more S at 3.99 Å]", "Cu": "4 S (2 at 2.27 and 2 at 2.35 Å), 4 Zr at 3.10 Å and 2 Ag at 3.12 Å [CuS₄ tetrahedron, angles 103 to 112°]", "Zr": "6 S (4 at 2.57 and 2 at 2.67 Å), 4 Cu at 3.10 Å and 2 Zr at 3.67 Å [ZrS₆ octahedron]", "S1": "2 Cu at 2.35 Å (103° apart), 2 Zr at 2.67 Å and 2 Ag at 2.87 Å", "S2": "1 Cu at 2.27 Å, 2 Zr at 2.57 Å and 3 Ag (2 at 2.91 and 1 at 3.41 Å)"}, "shortest_distances_of_other_pairs_Å": {"Ag–Ag": 3.67, "Cu–Cu": 3.67, "Ag–Zr": 3.84}, "lowest_mixture_of_other_formulas": [{"formula": "Cu4Zr7S16", "space_group": "R3m", "share_of_atoms": 0.643, "formation_energy_eV_per_atom": -1.464, "structure_is_by_analogy": true}, {"formula": "Ag2S", "space_group": "Cmcm", "share_of_atoms": 0.143, "formation_energy_eV_per_atom": -0.125, "structure_is_from": "the Materials Project"}, {"formula": "CuS", "space_group": "R-3m", "share_of_atoms": 0.143, "formation_energy_eV_per_atom": -0.293, "structure_is_from": "our own calculations"}, {"formula": "Ag", "share_of_atoms": 0.071}], "energy_above_that_mixture_meV_per_atom": 31}, "notes_on_the_results": {"notes": ["In a separate calculation of its elastic constants at 0 K, a strain lowered the structure's energy, so it came out mechanically unstable. These values are for it undistorted.", "Through its 8 S, Ag shares faces with 2 Ag, edges with 4 Ag, 3 Cu and 6 Zr, and corners with 4 Cu and 4 Zr. Through its 4 S, Cu shares edges with 3 Ag and 4 Zr, and corners with 4 Ag and 2 Cu (Cu–S–Cu 103°). Through its 6 S, Zr shares edges with 6 Ag, 4 Cu and 2 Zr, and corners with 4 Ag and 2 Zr (Zr–S–Zr 134°).", "The formation energy is relative to fcc Ag, fcc Cu, ω-Zr (lower in r²SCAN than its usual form) and orthorhombic S₈.", "The CuS in the mixture lies 8 meV per atom below a measured form, which is in space group P6_3/mmc (COD 9009723).", "No moments survive from a start with parallel spins.", "The band gap is indirect, from a point near k = (0, 0.67, 0) to Γ. The least direct gap lies at Γ. Here k is in the reciprocal axes of the conventional cell."]}, "run_times": {"relaxation_and_ground_state": ["The learned potential PET-MAD, first guess at the structure, which DFT may not use (12 atoms): 11 s on 4 vCPUs (AMD EPYC).", "r²SCAN single point, 3 runs (12 atoms): from 8 s (160 k-points) to 11 s (192 k-points) on 4 vCPUs (AMD EPYC), summing to 29 s.", "r²SCAN relaxation (12 atoms, 96 k-points, 6 steps): 10 s on 16 vCPUs (AMD EPYC).", "r²SCAN single point with band energies (12 atoms, 120 k-points, bands at 131 k-points): 10 s on 16 vCPUs (AMD EPYC).", "r²SCAN single point with band energies (12 atoms, 120 k-points, bands at 22 k-points): 16 s on 4 vCPUs (AMD EPYC).", "Together these used 9.1 vCPU-minutes."]}}